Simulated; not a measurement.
{"formula": "Mn2VSbO6", "space_group": "P2_1/c", "property": "magnetic ground state among collinear orders", "method": {"name": "r²SCAN+U (U = 1.7 eV on Mn and 1 eV on V)", "program": "dft", "known_error": "On oxides and halides with a U in our tests, it told rightly whether a magnet has a net moment or is an antiferromagnet in 158 of 184, missed measured ordered moments by 0.3 μB on average, and gave an order to 10 of 11 that really have none."}, "notes": ["The moments are spins alone, and a site's is that within a sphere whose radius is about 0.4 of its atom's shortest bond.", "A label such as O1 counts that element's sites, in the structure's order.", "The values with spin–orbit coupling rest on a further run, with no atom moved and the spins started along c. All the others leave it out.", "In our tests on oxides, the gap in r²SCAN with a U missed measured ones by 0.5 eV on average, and was about as often too wide as too narrow."], "caution": "Some of these results are doubtful; see the notes after them.", "structure": {"cell": {"a": 5.229, "b": 5.378, "c": 9.242, "beta": 123.56}, "sites": [["Mn", "4e", 0.2329, 0.0487, 0.7454], ["V", "2a", 0, 0, 0], ["Sb", "2d", 0.5, 0, 0.5], ["O", "4e", 0.1294, 0.1904, 0.4414], ["O", "4e", 0.2427, 0.6953, 0.4305], ["O", "4e", 0.3783, 0.0601, 0.2566]], "relaxed_in": "r²SCAN+U (U = 1.7 eV on Mn and 1 eV on V)", "starting_structure": "a calculated one from the Open Quantum Materials Database"}, "values": {"magnetic_order": "antiferromagnetic", "kind_of_order_is_decided_in_this_method": true, "net_moment_μB_per_formula_unit": 0.0, "site_moments_μB": {"Mn": [4.2, -4.2], "V": [1.52, -1.52], "O1": [0.06, -0.06], "O2": [0.03, -0.03]}, "with_spin_orbit": {"sizes_of_spin_moments_μB": {"Mn": 4.2, "V": 1.52}}, "without_it_on_the_same_k_points": {"sizes_of_spin_moments_μB": {"Mn": 4.2, "V": 1.52}}, "list_of_orders": [{"order": "the ground state's order (spins opposed in all of the Mn–V pairs at 3.09 Å, all at 3.21 Å and none at 3.35 Å)", "energy_meV_per_magnetic_atom": -22}, {"order": "spins opposed in all of the Mn–V pairs at 3.09 Å, none at 3.21 Å and none at 3.35 Å", "energy_meV_per_magnetic_atom": -18.5}, {"order": "spins opposed in 3/4 of the Mn–V pairs at 3.09 Å, 3/4 at 3.21 Å and 3/4 at 3.35 Å", "energy_meV_per_magnetic_atom": -18.2}, {"order": "spins opposed in all of the Mn–V pairs at 3.09 Å, none at 3.21 Å and all at 3.35 Å", "energy_meV_per_magnetic_atom": -18.1}, {"order": "Mn opposed to V (spins opposed in all of the Mn–V pairs at 3.09 Å, all at 3.21 Å and all at 3.35 Å)", "energy_meV_per_magnetic_atom": -17.0}, {"order": "parallel spins", "energy_meV_per_magnetic_atom": 0}]}, "ground_state": {"method": "r²SCAN+U", "program": "dft", "energy_above_hull_meV_per_atom": 35}, "notes_on_the_results": {"notes": ["By their coarse meshes of k-points, the list's energies can be several meV off.", "Spins are opposed in all of the Mn–V pairs at 3.08 Å and in all at 3.20 Å. The spins form alternating (100) layers, 1.0 to 2.3 Å apart. The pairs that O bridges at over 140° are Mn–O–Mn at 5.10 Å (154°), all parallel.", "This is the lowest state found from 21 collinear starts. The list's distances and energies, per Mn or V atom, are from rougher runs with fewer k-points, on the structure relaxed from parallel spins. With the two compared states relaxed and with the full k-points, this state lies 22 meV per Mn or V atom below parallel spins. The list leaves out further states, from −18.1 up.", "The electrons with a U may settle in several states, and this is the lowest that a search found in this cell."]}}